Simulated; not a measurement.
{"formula": "MnInZrS3", "space_group": "Cmcm", "property": "band gap", "method": {"name": "HSE06, without phonons or spin–orbit coupling", "program": "dft", "known_error": "In our tests HSE06 left no gap in two magnets that are measured to have one of about 1 eV or more."}, "notes": ["The calculation keeps the crystal's symmetry, so it could miss a gap that needs orbitals or charges to order, or atoms to pair.", "The remaining notes are on the crystal's structure and ground state.", "Without a U, r²SCAN can turn an insulating sulfide or selenide with moments into a metal, as r²SCAN did GaV₄S₈ in our tests, though most such metals had no gap in HSE06 either.", "r²SCAN can give a metal moments that are too large, or that the real one lacks, and can choose the wrong order."], "structure": {"cell": {"a": 3.743, "b": 13.79, "c": 10.04}, "sites": [["Mn", "4c", 0, 0.4384, 0.25], ["In", "4c", 0, 0.7294, 0.25], ["Zr", "4a", 0, 0, 0], ["S", "4c", 0, 0.0507, 0.25], ["S", "8f", 0, 0.3708, 0.0361]], "relaxed_in": "r²SCAN", "starting_structure": "a calculated one from the Alexandria database"}, "values": {"band_gap_eV": 0.0}, "ground_state": {"method": "r²SCAN", "program": "dft", "energy_above_hull_meV_per_atom": 87, "band_gap_eV": 0.0, "magnetic_order": "antiferromagnetic"}, "run_times": {"this_property": ["HSE06 single point with band energies, 2 runs (24 atoms, 32 k-points, bands at 10 k-points, spin-polarised): 14 to 18 min each on 32 vCPUs (AMD EPYC).", "PBEsol+U single point, 2 runs (24 atoms, 6 k-points, spin-polarised): 15 to 17 s each on 4 vCPUs (AMD EPYC).", "PBEsol+U search for the lowest filling of the orbitals (24 atoms, 6 k-points, spin-polarised, light settings): 18 s on 4 vCPUs (AMD EPYC).", "Together these used 17 vCPU-hours."]}}